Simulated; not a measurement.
{"formula": "Ti2SnO6", "space_group": "P-31m", "property": "point defect", "of": {"defect": "Cl on O's site"}, "method": {"name": "r²SCAN supercell at one k-point, searched from several starting structures in PBEsol, relaxed in VASP, given its energies by single points in our DFT code, corrected for its size, and set against HSE06's band edges", "program": "VASP 6.6.1 for the supercells' structures, with our DFT code for their energies, our DFT code for the band edges and the permittivity, and pydefect 0.10.1 for the correction", "known_error": "Twenty donors' levels were 0.15 eV from measured ones on average, but the seven deeper than 0.1 eV were 0.4 off and the worst 1.4; formation energies were 0.5 eV off for Schottky and Frenkel pairs, nearly all in halides, and a like calculation of neutral oxygen vacancies was 0.8 eV off. All those tests but the oxygen vacancies' had VASP's energies for the supercells, and not our DFT code's. The cells weren't relaxed again in our DFT code, which would usually change the energies only slightly."}, "notes": ["Charges from +1 to −1 were calculated, in a supercell of 72 atoms whose images lie 10.0 Å apart. There, at one mean-value k-point, away from Γ, VASP relaxed ten defect structures with PBEsol, and then, with r²SCAN, the best at each charge that the defect held. A relaxation stops, often at its first step in the second functional, once it is predicted to gain under 4 meV more in the first or 8 meV in the second, and that gain is counted. One that runs out of steps may have up to 50 meV left. The size correction (after Kumagai and Oba) uses a static permittivity of 18 to 58 by axis.", "Only the nearest neighbours are listed, so longer bonds may be left out. In such a compound of Ti, HSE06's gap may be too wide as well as too narrow, and the levels' depths err with it. The edges' error also passes into the formation energies of charged states, and of those with a shallow or localised carrier.", "The remaining notes are on the crystal's structure and ground state.", "The gap in r²SCAN is typically 20 to 30% too narrow, by our tests."], "caution": "Some of these results are doubtful; see the notes after them.", "structure": {"cell": {"a": 5.012, "c": 4.449}, "sites": [["Ti", "2c", "1/3", "2/3", 0], ["Sn", "1b", 0, 0, 0.5], ["O", "6k", 0.3435, 0, 0.2356]], "relaxed_in": "r²SCAN", "starting_structure": "a calculated one from the Alexandria database"}, "values": {"host_band_gap_eV": 3.47, "stable_charges": [1, 0], "further_charges_may_be_stable": true, "transition_levels": [{"charges": "+1/0", "above_valence_band_eV": 3.47, "below_conduction_band_eV": 0.01, "kind": "shallow donor"}], "formation_energy_with_fermi_level_at_valence_band_top_eV": {"+1": -0.76, "0": 2.71}, "formation_energy_with_fermi_level_in_mid_gap_eV": 0.98, "growth_for_these_energies": {"favours_the_defect": "most", "chemical_potentials_from_elements_at_0_K_eV": {"Cl": -1.2, "O": -2.29}, "in_equilibrium_with": ["the phases into which the crystal would decompose, in its place", "solid SnO₂ from the Materials Project", "solid SnCl₂ from the Materials Project"]}}, "ground_state": {"method": "r²SCAN", "program": "our DFT code", "energy_above_hull_meV_per_atom": 45, "magnetic_order": "none"}, "notes_on_the_results": {"notes": ["Aligned by the mean electrostatic potential, HSE06's valence-band top lies 0.69 eV below r²SCAN's, and its conduction-band bottom 0.39 eV above r²SCAN's, whose gap is 2.39 eV with the supercell's settings. These values leave out spin–orbit coupling, which hardly changes the ground state's gap. Unless it is said below, a deep level stays put while those edges move, so its depth changes by that edge's shift.", "The formation energies and levels are from single points in our DFT code with r²SCAN, at the same k-point, on the structures that VASP relaxed: the perfect cell's and the defect's at a charge of +1. The elements' energies are our DFT code's too, as the chemical potentials are. The structures, the spins, the orbitals that decide which states count and the band masses are VASP's. So are r²SCAN's own gap and band edges above.", "The level (+1/0) is shallow: no deeper state of its electron was found by a search that began in PBEsol, and a hydrogen-like model with a calculated band mass of 0.87 free-electron masses binds it by under 0.01 eV.", "At a charge of +1, it has 1 Sn at 2.34 Å, 2 Ti at 2.35 Å and 6 O at 2.63 to 2.84 Å, where O had 2 Ti at 1.95 Å, 1 Sn at 2.09 Å and 6 O at 2.62 to 2.91 Å, and lies 0.3 Å off the site.", "These energies put the crystal 45 meV per atom above its competing phases of other formulas, so it is taken as level with them, which narrows the chemical potentials' range or fixes them.", "At a charge of −1 the extra electrons spread widely from each of the search's usual starting structures that settled in PBEsol, whose conduction band lies too low. So four distorted starting structures were relaxed again at a k-point where that band lies 0.12 eV higher. None gave a settled structure with those electrons localised in the gap. A DX centre isn't ruled out.", "Cl₂ and O₂ are taken as no richer than at 1000 K and 1 bar, and all else is at 0 K. With the Fermi level less than 0.76 eV above the valence-band top its energy is below zero, so it would form until it had pushed the Fermi level back. The supercell's shape and volume were held, and the strain around this Cl reaches its images, so the formation energies may be too high or too low."]}, "run_times": {"this_property": ["Our DFT code, r²SCAN single point, 3 runs: from 5 s (9 atoms, 5×5×5 k-mesh) to 17 s (72 atoms, 1 k-point, charged cell) on 4 vCPUs (Intel Xeon), summing to 36 s.", "Our DFT code, HSE06 single point with band energies (9 atoms, 5×5×5 k-mesh, bands at 5 k-points): 22 s on 16 vCPUs (AMD EPYC).", "Our DFT code, r²SCAN single point with band energies (9 atoms, 252 k-points, bands at 4 k-points): 5 s on 4 vCPUs (Intel Xeon 6975P-C).", "Our DFT code, r²SCAN DFPT Γ-point phonons, permittivity and Born charges with their ground state (9 atoms, 150 k-points, further k-points of its own for the field's response): 42 s on 4 vCPUs (Intel Xeon 6975P-C).", "pydefect, finite-size charge corrections, 10 runs: 2 to 3 s each on 4 vCPUs, summing to 26 s.", "Its runs, timed or not, include those on the perfect crystal, and any on an element, but not those behind its hull of competing phases."]}}